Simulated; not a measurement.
{"formula": "C8H20Br4N2Pb", "space_group": "P2_1/c", "property": "band gap", "method": {"name": "HSE06, without phonons or spin–orbit coupling, but for the values that name the coupling", "program": "dft", "known_error": "In our tests on ten halides of Tl or Pb, HSE06 without spin–orbit coupling missed the measured gap by 0.3 eV on average, either way."}, "notes": ["The change that spin–orbit coupling makes to the gap is from HSE06 made self-consistent with it.", "If this is a halide perovskite, its gap with the coupling is far too narrow: in our tests by 0.5 eV with germanium, and in static cubic cells by 1.1 to 2.1 with tin and 1.5 with lead.", "Coordinates of k are in the reciprocal axes of the conventional cell."], "values": {"band_gap_eV": 3.3, "gap_type": "direct", "valence_top_at": "zone-boundary point k = (0.5, 0, 0)", "conduction_bottom_at": "zone-boundary point k = (0.5, 0, 0)", "least_direct_gap_eV": 3.3, "band_gap_with_spin_orbit_eV": 2.53, "least_direct_gap_with_spin_orbit_eV": 2.53}, "structure": {"cell": {"a": 13.141, "b": 7.849, "c": 8.458, "beta": 109.22}, "sites": [["N", "4e", 0.1955, 0.0199, 0.5238], ["H", "4e", 0.128, -0.0258, 0.5456], ["H", "4e", 0.1832, 0.48, 0.8968], ["H", "4e", 0.2063, 0.1459, 0.5632], ["H", "4e", 0.2696, 0.7178, 0.0856], ["H", "4e", 0.3222, 0.6376, 0.3872], ["H", "4e", 0.333, 0.0788, 0.8342], ["H", "4e", 0.399, 0.1004, 0.5615], ["H", "4e", 0.4203, 0.6058, -0.0079], ["H", "4e", 0.4812, 0.709, 0.2914], ["H", "4e", 0.4788, 0.5048, 0.6558], ["Pb", "2a", 0, 0, 0], ["C", "4e", 0.2914, 0.5844, 0.1137], ["C", "4e", 0.3445, 0.5529, 0.302], ["C", "4e", 0.3975, 0.536, 0.0866], ["C", "4e", 0.4544, 0.5766, 0.2742], ["Br", "4e", 0.0476, 0.6902, 0.2222], ["Br", "4e", 0.2358, 0.0766, 0.155]], "relaxed_in": "r²SCAN+rVV10", "starting_structure": "a measured one from the Crystallography Open Database"}, "ground_state": {"method": "r²SCAN+rVV10", "program": "dft", "energy_above_hull_meV_per_atom": 111, "band_gap_eV": 2.93, "band_gap_with_spin_orbit_eV": 2.18, "magnetic_order": "none"}, "notes_on_the_results": {"notes": ["The conduction bands are as low at Γ, to within 0.01 eV."]}, "run_times": {"this_property": ["HSE06 single point with band energies, 2 runs (70 atoms): 26 s (9 k-points, bands at 1 k-point) and 72 s (12 k-points, bands at 3 k-points) on 32 vCPUs (AMD EPYC).", "HSE06+SOC single point with band energies (70 atoms, 9 k-points, bands at 1 k-point): 7.5 min on 8 vCPUs (AMD EPYC).", "Together these used 1.9 vCPU-hours."]}}